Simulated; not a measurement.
{"formula": "Zn4Ga5Al2", "space_group": "C2/m", "property": "relaxed structure and formation energy", "method": {"name": "r²SCAN", "program": "dft", "known_error": "On alloys and other crystals with few anions or none in our tests, it missed measured formation enthalpies by 0.05 eV per atom and volumes by 1.5% on average. Its competing phases and elements may have used any of our builds. Put on one zero, their energies agreed within 0.13 meV per atom in nine of ten, but about one magnetic run in fifty ended in another state."}, "notes": ["The hull is built from a list of measured and predicted phases of these elements, in the same method. Most of those were relaxed by a learned potential and then loosely by DFT, which in a few left the potential's cell as it was.", "The states at the Fermi level are averaged over about 0.1 eV.", "A label such as Zn1 counts that element's sites, in the structure's order.", "The formation energy is relative to hcp Zn, α-Ga and fcc Al.", "Our list of phases has no other structure of this formula, so none was compared."], "values": {"formation_energy_eV_per_atom": 0.1, "energy_above_hull_meV_per_atom": 100, "cohesive_energy_eV_per_atom": 2.38, "band_gap_eV": 0.0, "states_at_fermi_level_per_eV_per_atom": 0.34, "unenhanced_sommerfeld_coefficient_mJ_per_K2_per_mol_of_atoms": 0.8, "density_g_per_cm3": 5.88, "volume_Å3_per_atom": 17.05, "magnetic_order": "none", "dimensions_of_bonding": 3, "is_polar": false, "nearest_neighbours_Å": {"Zn–Ga": 2.53, "Zn–Zn": 2.57, "Zn–Al": 2.62}, "neighbours": {"Zn1": "4 Ga (1 at 2.53, 1 at 2.59 and 2 at 2.91 Å), 2 Al at 2.62 Å and 3 Zn (1 at 2.69 and 2 at 2.94 Å)", "Zn2": "4 Zn (1 at 2.57, 1 at 2.69 and 2 at 2.94 Å), 3 Ga (2 at 2.62 and 1 at 2.76 Å) and 4 Al (2 at 2.68 and 2 at 3.01 Å)", "Ga1": "8 Zn (4 at 2.62 and 4 at 2.91 Å), 2 Al at 2.79 Å and 2 Ga at 2.94 Å [cuboctahedron]", "Ga2": "1 Zn at 2.59 Å and 7 Ga at 2.70 to 2.94 Å", "Ga3": "2 Zn at 2.53 and 2.76 Å, 5 Ga (2 at 2.70, 1 at 2.92 and 2 at 2.94 Å) and 2 Al at 2.82 Å", "Al": "6 Zn (2 at 2.62, 2 at 2.68 and 2 at 3.01 Å), 3 Ga (1 at 2.79 and 2 at 2.82 Å) and 2 Al at 2.94 Å"}, "lowest_mixture_of_other_formulas": [{"formula": "Ga", "share_of_atoms": 0.455}, {"formula": "Zn", "share_of_atoms": 0.364}, {"formula": "Al", "share_of_atoms": 0.182}], "energy_above_that_mixture_meV_per_atom": 100}, "structure": {"cell": {"a": 22.053, "b": 2.936, "c": 6.091, "beta": 107.98}, "sites": [["Zn", "4i", 0.38, 0, 0.8598], ["Zn", "4i", 0.4626, 0, 0.2908], ["Ga", "2a", 0, 0, 0], ["Ga", "4i", 0.2567, 0, 0.699], ["Ga", "4i", 0.3317, 0, 0.1866], ["Al", "4i", 0.0878, 0, 0.4419]], "relaxed_in": "r²SCAN", "before_relaxation": {"source": "a calculated one from the Alexandria database", "space_group": "C2/m", "cell": {"a": 22.232, "b": 2.884, "c": 6.344, "beta": 104.65}, "sites": [["Zn", "4i", 0.383, 0, 0.8874], ["Zn", "4i", 0.4633, 0, 0.3026], ["Ga", "2a", 0, 0, 0], ["Ga", "4i", 0.2646, 0, 0.6985], ["Ga", "4i", 0.3311, 0, 0.2069], ["Al", "4i", 0.091, 0, 0.4319]]}}, "notes_on_the_results": {"notes": ["DFT reaches this structure both by itself and after a learned potential has taken the relaxation's first steps. No distortion of lower symmetry was looked for, except any that an order of spins or orbitals brings, so the crystal may be unstable against one.", "No lower state came from starting with parallel spins."]}, "run_times": {"relaxation_and_ground_state": ["The learned potential PET-MAD, first guess at the structure, which DFT may not use (11 atoms): 9 s on 4 vCPUs (AMD EPYC).", "r²SCAN single point, 3 runs (11 atoms): from 14 s (192 k-points, light settings) to 17 s (60 k-points, spin-polarised) on 4 vCPUs (AMD EPYC), summing to 46 s.", "r²SCAN single point, 3 runs (11 atoms): from 7 s (192 k-points, spin-polarised, light settings) to 11 s (560 k-points) on 16 vCPUs (AMD EPYC), summing to 27 s.", "r²SCAN relaxation, 4 runs (11 atoms): from 9 s (80 k-points, 6 steps) to 19 s (560 k-points, 6 steps) on 16 vCPUs (AMD EPYC), summing to 58 s.", "r²SCAN single point with band energies (11 atoms, 315 k-points, bands at 364 k-points): 14 s on 16 vCPUs (AMD EPYC).", "Together these used 30 vCPU-minutes."]}}